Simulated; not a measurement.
{"formula": "InSb2Se4Br", "space_group": "C2/m", "property": "an insulator's quasiparticle gap, as photoemission measures it", "method": {"name": "a repeat of G₀W₀, starting from the crystal as relaxed in r²SCAN+rVV10", "program": "VASP 6.6.1", "settings": {"start": "r²SCAN"}, "as_run": ["G₀W₀ was repeated only on a coarser k-mesh and with the smaller bases, with no estimate of the repeat's own error. The corrections for finer meshes and for the largest basis are our DFT code's in both results, and are unchecked."], "by_quantity": ["band gap, least direct gap: G₀W₀ from r²SCAN"], "the_first_calculation_in_general": "One step of many-body perturbation theory corrects a starting functional's band edges for screened exchange and correlation. Excitons, phonons and spin–orbit coupling, which usually lower absorption edges, are left out. Started from r²SCAN it averaged 0.1 eV above 24 simple solids' measured gaps, and started from HSE06 0.3, scattering by 0.2. From r²SCAN, shallow filled d levels left gaps too narrow, by 1.4 eV in CuCl and 0.5 in ZnO, probably partly because our basis is incomplete. Our DFT code calculates the quasiparticle levels. Our own scripts extrapolate them in plane waves and k-points, interpolate the corrections onto the crystal's denser bands, and for heavy atoms may estimate spin–orbit coupling from its effect in r²SCAN."}, "caution": "Some of these results are doubtful; see the notes after them.", "values": {"band_gap_by_G₀W₀_from_r²SCAN_in_eV": 1.71, "least_direct_gap_by_G₀W₀_from_r²SCAN_in_eV": 1.8, "excess_of_the_least_direct_gap_over_the_band_gap_by_G₀W₀_from_r²SCAN_in_eV": 0.09}, "structure": {"cell": {"a": 20.929, "b": 4.005, "c": 12.056, "beta": 118.65}, "sites": [["In", "4i", 0.1636, 0, 0.4394], ["Sb", "4i", 0.2038, 0, 0.0933], ["Sb", "4i", 0.4523, 0, 0.2222], ["Se", "4i", 0.0381, 0, 0.2162], ["Se", "4i", 0.1798, 0, 0.8594], ["Se", "4i", 0.2877, 0, 0.6556], ["Se", "4i", 0.4015, 0, 0.9768], ["Br", "4i", 0.395, 0, 0.4669]], "relaxed_in": "r²SCAN+rVV10", "starting_structure": "a measured one from the Crystallography Open Database"}, "notes_on_the_results": {"notes": ["VASP repeated G₀W₀ from r²SCAN on the ground state's structure, with its own PAW files, on 3 k-points. A band edge lies off that mesh, so the two codes are taken to differ there as they do on it. VASP also repeated the runs that extrapolate the basis, up to a cutoff of 165 eV in the screening, on a coarse mesh. The corrections for finer meshes and higher cutoffs are our DFT code's.", "Band gap by G₀W₀: 1.71 eV with VASP's runs in place of those of our DFT code, against 1.70 from our DFT code alone. The least direct gap is 1.80 eV, against 1.79.", "G₀W₀ was repeated only on a coarser k-mesh and with the smaller bases, with no estimate of the repeat's own error. The corrections for finer meshes and for the largest basis are our DFT code's in both results, and are unchecked."]}, "run_times": {"this_calculation": ["VASP, G₀W₀@r²SCAN quasiparticle energies with their ground state, 2 runs (16 atoms, 3 k-points): 20 min (1,264 bands, 105 eV screening cutoff) and 41 min (1,200 bands, 100 eV screening cutoff) on 16 vCPUs (AMD EPYC).", "VASP, G₀W₀@r²SCAN quasiparticle energies with their ground state (16 atoms, 3 k-points, 2,340 bands, 165 eV screening cutoff): 29 min on 60 vCPUs (Intel Xeon).", "Together these used 46 vCPU-hours."]}}